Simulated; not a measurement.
{"formula": "LaNi4Pt", "space_group": "Cmmm", "property": "electron–phonon coupling and superconductivity", "method": {"name": "An attempt at harmonic phonons and their coupling to the electrons by linear response in r²SCAN, without spin–orbit coupling, and then at the isotropic Eliashberg equations, with an assumed μ* of 0.13, the conventional value (arXiv:cond-mat/9604124), which we take at the phonons' root mean square energy", "program": "dft", "known_error": "In our tests on 39 superconductors it gave 0.3 to 5.5 times the measured transition temperature, and typically 1.3 times, on 20 its λ was typically 1.5 times the value inferred from experiment, and a few metals that hardly superconduct, or don't, got transitions of up to 12 K."}, "notes": ["Spin–orbit coupling is left out, which may matter with Pt.", "The remaining notes are on the crystal's structure and ground state.", "r²SCAN can give a metal moments that are too large, or that the real one lacks, and can choose the wrong order."], "caution": "Some of these results are doubtful; see the notes after them.", "structure": {"cell": {"a": 4.904, "b": 9.097, "c": 4.004}, "sites": [["La", "2a", 0, 0, 0], ["Ni", "4f", 0.25, 0.25, 0.5], ["Ni", "4i", 0, 0.3163, 0], ["Pt", "2c", 0.5, 0, 0.5]], "relaxed_in": "r²SCAN", "starting_structure": "a calculated one from the Materials Project"}, "values": {"electron_phonon_coupling_lambda": null, "superconducting_temperature_K": null}, "ground_state": {"method": "r²SCAN", "program": "dft", "energy_above_hull_meV_per_atom": 0, "magnetic_order": "ferromagnetic"}, "notes_on_the_results": {"notes": ["No value is given. The ground state has moments, which a run in PBEsol didn't keep, and this calculation is of the crystal without them.", "The run's numbers follow all the same. They may be far off.", "The DFT code relaxed the crystal again in r²SCAN, where its volume is 0.6% smaller. Linear response gave its harmonic phonons and their coupling to the electrons, on a mesh that stands for a supercell 12 Å wide. The electrons' smearing of 0.4 eV, with which the phonons were calculated, can hide a weak charge-density wave. For the sums over the Fermi surface, the phonons and their coupling were interpolated onto a much denser mesh.", "Coupling: λ = 0.27, with 1.07 states per eV per atom at r²SCAN's Fermi level. The phonons that couple have a logarithmic mean of 16.3 meV and a root mean square of 19.0 meV, so λ⟨ω²⟩ = 97 meV². That product goes inversely as the mass of the atoms that move, so it weighs light atoms most, and compares the strength of scattering only between crystals of like masses. The highest phonon is 39.2 meV.", "Phonons under 17.3 meV give half of λ. By wavevector, the 45% of the zone that couples most strongly gives half. The three lowest of the 18 branches give 21%. By the atoms that move, La gives 0.05, Ni gives 0.17 and Pt gives 0.05.", "Transition: the isotropic Eliashberg equations give none down to 0.1 K with an assumed repulsion of μ* = 0.13, or even 0.10.", "The coupling makes the electrons 1 + λ = 1.27 times as heavy, and with that their heat capacity over the temperature is γ = 19.25 mJ/(mol K²) per formula unit. The bands alone give a plasma energy of E = 3.7 eV and a Fermi speed of v = 0.27 × 10⁶ m/s, in the mean over directions. With no isotropic transition, no gap, penetration depth or coherence length is given.", "With an eighth of the points on the mesh for the Fermi surface, λ comes out 4% lower. The full mesh's density of states is within 3% of the converged one. The phonons' own mesh wasn't refined. The phonons were calculated directly at none of the wavevectors that would double the primitive cell, so an instability there could be missed."]}, "run_times": {"this_property": ["r²SCAN single point, 2 runs (6 atoms): 7 s (120 k-points) and 25 s (960 k-points) on 4 vCPUs (Intel Xeon).", "r²SCAN relaxation (6 atoms, 420 k-points, 6 steps): 23 s on 4 vCPUs (Intel Xeon).", "r²SCAN DFPT electron–phonon coupling with its ground state, Boltzmann resistivity and Eliashberg equations (6 atoms, 9×9×9 k-mesh, 3×3×3 q-mesh, 20×20×20 fine k- and q-mesh): 15 min on 60 vCPUs (Intel Xeon).", "Together these used 15 vCPU-hours."]}}